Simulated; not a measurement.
{"formula": "La2NiPt4Ga3", "space_group": "P-4m2", "property": "Bader charges", "method": {"name": "r²SCAN, with Bader's analysis of the density", "program": "our DFT code", "known_error": "In our tests on over 100 crystals, our DFT code's and VASP's mean charges of an element differed by 0.01 e in the median, and by about 0.3 e at most, in perchlorates, where our DFT code's match a calculation with all the electrons."}, "notes": ["Sites are numbered by element in the order of the structure's list, and are given only where an element's atoms differ by 0.05 e or more.", "A Bader charge is not an oxidation state: in a salt it's usually smaller, and in an alloy it also counts how the atoms share the space.", "Our own script averages the atoms' charges, and gives any maximum of the density on a bond between two like atoms of a non-metal or metalloid to those atoms.", "Electrons between the atoms, as in an electride, count as an atom's unless the density has a maximum there.", "The values leave out spin–orbit coupling."], "structure": {"cell": {"a": 4.175, "c": 10.853}, "sites": [["La", "2g", 0, 0.5, 0.2391], ["Ni", "1a", 0, 0, 0], ["Pt", "1c", 0.5, 0.5, 0.5], ["Pt", "1d", 0, 0, 0.5], ["Pt", "2g", 0, 0.5, 0.864], ["Ga", "1b", 0.5, 0.5, 0], ["Ga", "2g", 0, 0.5, 0.632]], "relaxed_in": "r²SCAN", "starting_structure": "a calculated one from the Alexandria database"}, "values": {"mean_charges_e": {"La": 1.66, "Ni": 0.01, "Pt": -1.16, "Ga": 0.44}, "charges_of_unlike_sites_e": {"Pt1": -0.93, "Pt2": -0.92, "Pt3": -1.4}, "mean_basin_volumes_Å3": {"La": 20.7, "Ni": 13.6, "Pt": 23.2, "Ga": 13.8}}, "ground_state": {"method": "r²SCAN", "program": "our DFT code", "energy_above_hull_meV_per_atom": 36, "magnetic_order": "none"}, "run_times": {"this_property": ["Our DFT code, r²SCAN single point with Bader charges (10 atoms, 432 k-points): 49 s on 4 vCPUs (AMD EPYC)."]}}